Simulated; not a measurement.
{"formula": "Sr2Pt3AuAl4", "space_group": "P-4m2", "property": "orbital make-up of the electronic states", "method": {"name": "r²SCAN, with Löwdin's projections of the states", "program": "our DFT code", "known_error": "In our tests on 61 crystals, our DFT code and VASP agreed within 0.05 eV on a centre and 1 point on a share nine times in ten, but another choice of orbitals often changes a share by 10 to 60% of itself, and typically moves a centre by 0.1 eV, or by 0.3 for an early metal's d and 0.7 for a metal's p."}, "notes": ["Our DFT code projects the states on free atoms' orbitals, made orthogonal by Löwdin's method, and our own script averages over energy, so counts and shares are approximate.", "A shell's centre is the mean energy of the middle 80% of its filled states, over all its element's atoms, and its marks are the means around their 10% and 90% points. Its count includes its share of the bonds, so a formally empty shell has one too.", "Energies are from the Fermi level, and states are counted down to −12 eV, or −17 for Al 3p. A shell may have gaps between its marks, so its centre is a mean and needn't be a level. Weight in a distant band can pull a mark far out, and the centre too.", "Densities of states are of both spins, and are converged to about 5%, except beside narrow peaks and in dips. Those at the Fermi level are averaged over about 0.1 eV, so beside a steep edge they take in its tail.", "The rest of the states lies in shells that aren't named, such as most elements' outer s, or in no orbital, as between the atoms. Most metals' empty p shells aren't projected on, so their neighbours' counts and shares take in part of that weight.", "The empty d shell of Sr is projected on for the shares, and not for the counts.", "The d shell of Sr is wide enough to take in part of the neighbours' states, so its weight at the Fermi level can be too high.", "These states are calculated without spin–orbit coupling, which would split Au 5d and Pt 5d."], "structure": {"cell": {"a": 4.462, "c": 10.115}, "sites": [["Sr", "2g", 0, 0.5, 0.2469], ["Pt", "1a", 0, 0, 0], ["Pt", "2g", 0, 0.5, 0.6257], ["Au", "1b", 0.5, 0.5, 0], ["Al", "1c", 0.5, 0.5, 0.5], ["Al", "1d", 0, 0, 0.5], ["Al", "2g", 0, 0.5, 0.8754]], "relaxed_in": "r²SCAN", "starting_structure": "a calculated one from the Alexandria database"}, "values": {"filled_shells": {"Pt 5d": {"electrons_per_atom": 9.2, "centre_eV": -3.67, "lower_mark_eV": -5.0, "upper_mark_eV": -2.4}, "Au 5d": {"electrons_per_atom": 9.6, "centre_eV": -5.55, "lower_mark_eV": -6.6, "upper_mark_eV": -3.9}, "Al 3p": {"electrons_per_atom": 2.3, "centre_eV": -3.28, "lower_mark_eV": -6.6, "upper_mark_eV": -0.4}}, "states_at_the_fermi_level_per_eV_per_atom": 0.5, "mean_states_per_eV_per_atom_in_ranges_from_the_fermi_level": {"−1.5 to 0 eV": 0.39, "−0.3 to 0 eV": 0.47, "0 to 0.3 eV": 0.51, "0 to 1.5 eV": 0.44}, "shares_at_the_fermi_level_percent": {"Al 3p": 45, "Sr 4d": 21, "Pt 5d": 16, "Au 5d": 2, "the rest": 16}, "states_at_the_fermi_level_per_eV_per_atom_of_its_element": {"Sr 4d": 0.52, "Pt 5d": 0.26, "Au 5d": 0.1, "Al 3p": 0.56}}, "ground_state": {"method": "r²SCAN", "program": "our DFT code", "energy_above_hull_meV_per_atom": 45, "magnetic_order": "none"}, "notes_on_the_results": {"notes": ["Within 1.5 eV of the Fermi level the density of states, per eV and atom and averaged over about 0.1 eV, is highest (0.54) at +0.30 eV. Within 1.5 eV of the Fermi level it is lowest (0.27) at the lower end of that range."]}, "run_times": {"this_property": ["Our DFT code, r²SCAN single point with density of states, 2 runs (10 atoms, 256 k-points, 1,575-point k-mesh for the density of states): 26 to 28 s each on 16 vCPUs (AMD EPYC).", "Of these, the runs added for the analysis of the shells (methods run: r²SCAN) used 6.9 vCPU-minutes.", "Of these, the runs added for the analysis of the Fermi level (methods run: r²SCAN) used 7.5 vCPU-minutes.", "A calculation may also rest on runs that weren't added for it."]}}